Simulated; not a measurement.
{"formula": "MgSnN2", "space_group": "Pna2_1", "property": "Raman spectrum", "method": {"name": "harmonic modes at Γ, from force constants, Born charges and Raman tensors by perturbation theory in r²SCAN, with Placzek's formula for a powder's areas at 532 nm and 300 K, off resonance", "program": "The DFT code, with our own scripts for the modes, their symmetries and their areas", "known_error": "In our tests on 40 insulators, half of 110 measured Raman lines were met within 1.4%, and nine in ten within 7%; the line of largest area was the one that is measured strongest in 8 of 10 crystals (whose spectra we took from memory), and no efficiency was set against a measured one."}, "notes": ["Strongest means of largest area. Widths aren't calculated, and a narrow line may stand taller.", "Stability away from Γ wasn't calculated.", "The values leave out spin–orbit coupling.", "The remaining notes are on the crystal's structure and ground state.", "The gap in r²SCAN is typically 20 to 30% too narrow, by our tests."], "caution": "Some of these results are doubtful; see the notes after them.", "structure": {"cell": {"a": 5.913, "b": 6.878, "c": 5.477}, "sites": [["Mg", "4a", 0.0831, 0.1245, 0], ["Sn", "4a", 0.0834, 0.6257, 0.0029], ["N", "4a", 0.0788, 0.622, 0.3821], ["N", "4a", 0.0852, 0.1276, 0.3844]], "relaxed_in": "r²SCAN", "starting_structure": "a calculated one from the Materials Project"}, "values": {"lines_allowed_by_symmetry": 45, "strongest_line_cm-1": 555, "strongest_line_percent_of_area": 55, "strongest_line_efficiency_1e-9_per_cm_per_sr": 660, "total_efficiency_1e-9_per_cm_per_sr": 1200, "lines": [{"frequency_cm-1": 112, "symmetry": "A1", "area_percent_of_strongest": 4, "kinetic_energy_and_motion": "Sn 88%"}, {"frequency_cm-1": 464, "symmetry": "A1", "area_percent_of_strongest": 5, "kinetic_energy_and_motion": "N 72%, Mg 26%; stretches Mg–N"}, {"frequency_cm-1": 487, "symmetry": "A1", "area_percent_of_strongest": 7, "kinetic_energy_and_motion": "N 71%, Mg 29%; stretches Mg–N"}, {"frequency_cm-1": 529, "symmetry": "A2", "area_percent_of_strongest": 5, "kinetic_energy_and_motion": "N 87%; stretches Sn–N and Mg–N"}, {"frequency_cm-1": 533, "symmetry": "A1", "area_percent_of_strongest": 15, "kinetic_energy_and_motion": "N 87%; stretches Sn–N and Mg–N"}, {"frequency_cm-1": 555, "symmetry": "A1", "area_percent_of_strongest": 100, "kinetic_energy_and_motion": "N 99%; stretches Sn–N and Mg–N"}, {"frequency_cm-1": 612, "symmetry": "A1", "area_percent_of_strongest": 8, "kinetic_energy_and_motion": "N 93%; stretches Sn–N"}, {"frequency_cm-1": 628, "symmetry": "A1", "area_percent_of_strongest": 7, "kinetic_energy_and_motion": "N 95%; stretches Sn–N"}, {"frequency_cm-1": 630, "symmetry": "A2", "area_percent_of_strongest": 6, "kinetic_energy_and_motion": "N 95%; stretches Sn–N"}, {"frequency_cm-1": 671, "symmetry": "A2", "area_percent_of_strongest": "<1", "kinetic_energy_and_motion": "N 95%; stretches Sn–N"}], "other_lines_cm-1": [117, 124, 129, 168, 171, 173, 196, 212, 227, 244, 255, 264, 293, 297, 299, 324, 336, 346, 351, 360, 463, 477, 478, 489], "optical_modes_by_where_symmetry_allows_them": {"Raman": "12A2", "Raman and infrared": "11A1 + 11B1 + 11B2"}, "mean_electronic_permittivity": 5.51}, "ground_state": {"method": "r²SCAN", "program": "dft", "energy_above_hull_meV_per_atom": 0, "magnetic_order": "none"}, "notes_on_the_results": {"notes": ["Of the 45 lines, 10 are described in full, and 11 of the highest aren't listed at all. What is described has about 86% of the area, and takes in the 8 strongest.", "With a least direct gap of only 1.58 eV in r²SCAN, the Raman strengths are rough, and in our test a gap of 1.2 eV gave ZnO the wrong strongest line. They grow fast as a gap narrows, so any error in the gap shows in them, and a laser of 2.33 eV that is near the real gap, or above it, gives other strengths, by resonance.", "Polar modes are given at their transverse frequencies, with only the Raman area that is scattered near those. Their longitudinal and oblique waves scatter at other frequencies, up to 720 cm⁻¹, and are left out of the lines, the total and the shares."]}, "run_times": {"this_property": ["r²SCAN DFPT Γ-point phonons, permittivity and Born charges with their ground state (16 atoms, 72 k-points, 1,440-point k-mesh for the field's response in a reduced basis): 13 min on 16 vCPUs (Intel Xeon).", "r²SCAN DFPT Raman tensors and χ⁽²⁾ with their ground state (16 atoms, 80 k-points, 800-point k-mesh for the field's response in a reduced basis): 51 min on 16 vCPUs (AMD EPYC).", "Together these used 17 vCPU-hours."]}}